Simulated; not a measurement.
{"series": "On GaF₃(01-12) at its fivefold site, Si(CH₃)₃L hands one L to one Ga atom, and leaves with one of the surface's halogen atoms", "what_changes": "the ligand L", "about": "These values are gathered from the members' own records, and the series may have further members that aren't given here. A pair of members is compared in the methods that have both. The methods disagree on it if two put it in opposite orders, each by more than any stated margin, and it's otherwise too close to tell if one is within that margin. Signs are counted likewise. A percentage is null where the mean size is within the margin. Agreement between methods doesn't show that they're right.", "quantities": [{"quantity": "the barrier from the lowest earlier minimum on the surface to the saddle, in eV", "methods_and_checks": ["A model of a step in thermal atomic layer etching. Materials and reagents are varied systematically, so this pair needn't be a known or workable etch. A star marks what is bound to the surface. Each gas is the one written molecule, though some would condense or form dimers, as those of Al and Ga do strongly. Plane-wave PAW DFT on slabs in the DFT code, with no zero-point terms. A learned potential proposed the structures, r²SCAN+rVV10 converged them, and any other method is a single point on those. This sort missed our check against the temperatures at which chlorosilanes begin to exchange Cl for F on fluoride powders, which tests only an order. Over 14 cases, the path's highest point over the free reagent in r²SCAN+rVV10 put 16 of 22 like pairs (73%) in the measured order, where the mark was 75% and chance gives 50%. No other reagent or sort of surface was tested. Si(CH₃)₄, which doesn't react, lay above SiCl₄ on 5 of the 5 fluorides that have both values, where the mark was 5 of 6. No single step's measured barrier was found. RPBE has no dispersion term, so can put a state that dispersion binds, as it does a large adsorbed molecule, far too high. The methods' agreement is therefore also counted without it. A search with twice the effort and another seed led DFT to a highest saddle or a product over 0.1 eV lower in 8 of 28 repeated cases (by up to 1.19 eV), and to another sort of outcome in 3. On bare oxides alone, it found a lower one in 4 of 7. "], "members": [{"member": "CH₃", "note": "F* + Si(CH₃)₄ → CH₃* + SiF(CH₃)₃. Si goes to a terminal F that isn't bonded to that Ga atom. In r²SCAN+rVV10 this path's own products lie 0.3 eV above the saddle.", "r²SCAN+rVV10": 0.76, "HSE06-D3(BJ)": 0.8, "rev-vdW-DF2": 0.67, "RPBE": 0.79, "ωB97M-V": 0.63}, {"member": "Cl", "note": "F* + SiCl(CH₃)₃ → Cl* + SiF(CH₃)₃. Si goes to a terminal F that isn't bonded to that Ga atom. Once the gas had left, the ligand moved to another atom. Its own record lists a doubt.", "r²SCAN+rVV10": 0.6, "HSE06-D3(BJ)": 0.62, "rev-vdW-DF2": 0.58, "RPBE": 0.66, "ωB97M-V": 0.56}], "agreement": {"margin": 0.03, "all methods but RPBE": {"on_each_member's_sign": {"agree": 2, "disagree": 0}, "on_each_pair's_order": {"agree": 1, "disagree": 0}}, "all methods": {"on_each_member's_sign": {"agree": 2, "disagree": 0}, "on_each_pair's_order": {"agree": 1, "disagree": 0}}, "HSE06-D3(BJ) against r²SCAN+rVV10": {"on_each_member's_sign": {"agree": 2, "disagree": 0}, "on_each_pair's_order": {"agree": 1, "disagree": 0}, "mean_difference": 0.03, "mean_absolute_difference_as_percent_of_the_mean_size": 4.4, "mean_absolute_difference_in_changes_between_members_as_percent_of_their_mean_size": 12.5}, "rev-vdW-DF2 against r²SCAN+rVV10": {"on_each_member's_sign": {"agree": 2, "disagree": 0}, "on_each_pair's_order": {"agree": 1, "disagree": 0}, "mean_difference": -0.055, "mean_absolute_difference_as_percent_of_the_mean_size": 8.1, "mean_absolute_difference_in_changes_between_members_as_percent_of_their_mean_size": 43.7}, "ωB97M-V against r²SCAN+rVV10": {"on_each_member's_sign": {"agree": 2, "disagree": 0}, "on_each_pair's_order": {"agree": 1, "disagree": 0}, "mean_difference": -0.085, "mean_absolute_difference_as_percent_of_the_mean_size": 12.5, "mean_absolute_difference_in_changes_between_members_as_percent_of_their_mean_size": 56.3}, "RPBE against r²SCAN+rVV10": {"on_each_member's_sign": {"agree": 2, "disagree": 0}, "on_each_pair's_order": {"agree": 1, "disagree": 0}, "mean_difference": 0.045, "mean_absolute_difference_as_percent_of_the_mean_size": 6.6, "mean_absolute_difference_in_changes_between_members_as_percent_of_their_mean_size": 18.8}}}, {"quantity": "the largest rise on the whole way from the reactants to the products, any desorption included, in eV", "methods_and_checks": ["A model of a step in thermal atomic layer etching. Materials and reagents are varied systematically, so this pair needn't be a known or workable etch. A star marks what is bound to the surface. Each gas is the one written molecule, though some would condense or form dimers, as those of Al and Ga do strongly. Plane-wave PAW DFT on slabs in the DFT code, with no zero-point terms. A learned potential proposed the structures, r²SCAN+rVV10 converged them, and any other method is a single point on those. This sort missed our check against the temperatures at which chlorosilanes begin to exchange Cl for F on fluoride powders, which tests only an order. Over 14 cases, the path's highest point over the free reagent in r²SCAN+rVV10 put 16 of 22 like pairs (73%) in the measured order, where the mark was 75% and chance gives 50%. No other reagent or sort of surface was tested. Si(CH₃)₄, which doesn't react, lay above SiCl₄ on 5 of the 5 fluorides that have both values, where the mark was 5 of 6. No single step's measured barrier was found. RPBE has no dispersion term, so can put a state that dispersion binds, as it does a large adsorbed molecule, far too high. The methods' agreement is therefore also counted without it. A search with twice the effort and another seed led DFT to a highest saddle or a product over 0.1 eV lower in 8 of 28 repeated cases (by up to 1.19 eV), and to another sort of outcome in 3. On bare oxides alone, it found a lower one in 4 of 7. "], "members": [{"member": "CH₃", "note": "F* + Si(CH₃)₄ → CH₃* + SiF(CH₃)₃. Si goes to a terminal F that isn't bonded to that Ga atom. In r²SCAN+rVV10 this path's own products lie 0.3 eV above the saddle.", "r²SCAN+rVV10": 1.55, "HSE06-D3(BJ)": 1.39, "rev-vdW-DF2": 1.24, "RPBE": 0.87, "ωB97M-V": 1.51}, {"member": "Cl", "note": "F* + SiCl(CH₃)₃ → Cl* + SiF(CH₃)₃. Si goes to a terminal F that isn't bonded to that Ga atom. Once the gas had left, the ligand moved to another atom. In r²SCAN+rVV10 it is the leaving molecule's desorption (with any later settling of the surface), after the exchange, from the most strongly bound state that a separate search found, into which no path was calculated. Along the path alone it's 0.95 eV. Its own record lists a doubt.", "r²SCAN+rVV10": 1.59, "HSE06-D3(BJ)": 1.45, "rev-vdW-DF2": 1.31, "RPBE": 0.66, "ωB97M-V": 1.56}], "agreement": {"margin": 0.03, "all methods but RPBE": {"on_each_member's_sign": {"agree": 2, "disagree": 0}, "on_each_pair's_order": {"agree": 1, "disagree": 0}}, "all methods": {"on_each_member's_sign": {"agree": 2, "disagree": 0}, "on_each_pair's_order": {"agree": 0, "disagree": 1}}, "HSE06-D3(BJ) against r²SCAN+rVV10": {"on_each_member's_sign": {"agree": 2, "disagree": 0}, "on_each_pair's_order": {"agree": 1, "disagree": 0}, "mean_difference": -0.15, "mean_absolute_difference_as_percent_of_the_mean_size": 9.6, "mean_absolute_difference_in_changes_between_members_as_percent_of_their_mean_size": 50.0}, "rev-vdW-DF2 against r²SCAN+rVV10": {"on_each_member's_sign": {"agree": 2, "disagree": 0}, "on_each_pair's_order": {"agree": 1, "disagree": 0}, "mean_difference": -0.295, "mean_absolute_difference_as_percent_of_the_mean_size": 18.8, "mean_absolute_difference_in_changes_between_members_as_percent_of_their_mean_size": 75.0}, "ωB97M-V against r²SCAN+rVV10": {"on_each_member's_sign": {"agree": 2, "disagree": 0}, "on_each_pair's_order": {"agree": 1, "disagree": 0}, "mean_difference": -0.035, "mean_absolute_difference_as_percent_of_the_mean_size": 2.2, "mean_absolute_difference_in_changes_between_members_as_percent_of_their_mean_size": 25.0}, "RPBE against r²SCAN+rVV10": {"on_each_member's_sign": {"agree": 2, "disagree": 0}, "on_each_pair's_order": {"agree": 0, "disagree": 1}, "mean_difference": -0.805, "mean_absolute_difference_as_percent_of_the_mean_size": 51.3, "mean_absolute_difference_in_changes_between_members_as_percent_of_their_mean_size": 625.0}}}, {"quantity": "the saddle's energy from the gas, in eV", "methods_and_checks": ["A model of a step in thermal atomic layer etching. Materials and reagents are varied systematically, so this pair needn't be a known or workable etch. A star marks what is bound to the surface. Each gas is the one written molecule, though some would condense or form dimers, as those of Al and Ga do strongly. Plane-wave PAW DFT on slabs in the DFT code, with no zero-point terms. A learned potential proposed the structures, r²SCAN+rVV10 converged them, and any other method is a single point on those. This sort missed our check against the temperatures at which chlorosilanes begin to exchange Cl for F on fluoride powders, which tests only an order. Over 14 cases, the path's highest point over the free reagent in r²SCAN+rVV10 put 16 of 22 like pairs (73%) in the measured order, where the mark was 75% and chance gives 50%. No other reagent or sort of surface was tested. Si(CH₃)₄, which doesn't react, lay above SiCl₄ on 5 of the 5 fluorides that have both values, where the mark was 5 of 6. No single step's measured barrier was found. RPBE has no dispersion term, so can put a state that dispersion binds, as it does a large adsorbed molecule, far too high. The methods' agreement is therefore also counted without it. A search with twice the effort and another seed led DFT to a highest saddle or a product over 0.1 eV lower in 8 of 28 repeated cases (by up to 1.19 eV), and to another sort of outcome in 3. On bare oxides alone, it found a lower one in 4 of 7. "], "members": [{"member": "CH₃", "note": "F* + Si(CH₃)₄ → CH₃* + SiF(CH₃)₃. Si goes to a terminal F that isn't bonded to that Ga atom. In r²SCAN+rVV10 this path's own products lie 0.3 eV above the saddle.", "r²SCAN+rVV10": -0.34, "HSE06-D3(BJ)": -0.18, "rev-vdW-DF2": -0.22, "RPBE": 0.87, "ωB97M-V": -0.36}, {"member": "Cl", "note": "F* + SiCl(CH₃)₃ → Cl* + SiF(CH₃)₃. Si goes to a terminal F that isn't bonded to that Ga atom. Once the gas had left, the ligand moved to another atom. Its own record lists a doubt.", "r²SCAN+rVV10": -0.66, "HSE06-D3(BJ)": -0.52, "rev-vdW-DF2": -0.47, "RPBE": 0.66, "ωB97M-V": -0.66}], "agreement": {"margin": 0.03, "all methods but RPBE": {"on_each_member's_sign": {"agree": 2, "disagree": 0}, "on_each_pair's_order": {"agree": 1, "disagree": 0}}, "all methods": {"on_each_member's_sign": {"agree": 0, "disagree": 2}, "on_each_pair's_order": {"agree": 1, "disagree": 0}}, "HSE06-D3(BJ) against r²SCAN+rVV10": {"on_each_member's_sign": {"agree": 2, "disagree": 0}, "on_each_pair's_order": {"agree": 1, "disagree": 0}, "mean_difference": 0.15, "mean_absolute_difference_as_percent_of_the_mean_size": 30.0, "mean_absolute_difference_in_changes_between_members_as_percent_of_their_mean_size": 6.3}, "rev-vdW-DF2 against r²SCAN+rVV10": {"on_each_member's_sign": {"agree": 2, "disagree": 0}, "on_each_pair's_order": {"agree": 1, "disagree": 0}, "mean_difference": 0.155, "mean_absolute_difference_as_percent_of_the_mean_size": 31.0, "mean_absolute_difference_in_changes_between_members_as_percent_of_their_mean_size": 21.9}, "ωB97M-V against r²SCAN+rVV10": {"on_each_member's_sign": {"agree": 2, "disagree": 0}, "on_each_pair's_order": {"agree": 1, "disagree": 0}, "mean_difference": -0.01, "mean_absolute_difference_as_percent_of_the_mean_size": 2.0, "mean_absolute_difference_in_changes_between_members_as_percent_of_their_mean_size": 6.2}, "RPBE against r²SCAN+rVV10": {"on_each_member's_sign": {"agree": 0, "disagree": 2}, "on_each_pair's_order": {"agree": 1, "disagree": 0}, "mean_difference": 1.27, "mean_absolute_difference_as_percent_of_the_mean_size": 253.0, "mean_absolute_difference_in_changes_between_members_as_percent_of_their_mean_size": 34.4}}}, {"quantity": "the adsorption energy, in eV", "methods_and_checks": ["A model of a step in thermal atomic layer etching. Materials and reagents are varied systematically, so this pair needn't be a known or workable etch. A star marks what is bound to the surface. Each gas is the one written molecule, though some would condense or form dimers, as those of Al and Ga do strongly. Plane-wave PAW DFT on slabs in the DFT code, with no zero-point terms. A learned potential proposed the structures, r²SCAN+rVV10 converged them, and any other method is a single point on those. This sort missed our check against the temperatures at which chlorosilanes begin to exchange Cl for F on fluoride powders, which tests only an order. Over 14 cases, the path's highest point over the free reagent in r²SCAN+rVV10 put 16 of 22 like pairs (73%) in the measured order, where the mark was 75% and chance gives 50%. No other reagent or sort of surface was tested. Si(CH₃)₄, which doesn't react, lay above SiCl₄ on 5 of the 5 fluorides that have both values, where the mark was 5 of 6. No single step's measured barrier was found. RPBE has no dispersion term, so can put a state that dispersion binds, as it does a large adsorbed molecule, far too high. The methods' agreement is therefore also counted without it. A search with twice the effort and another seed led DFT to a highest saddle or a product over 0.1 eV lower in 8 of 28 repeated cases (by up to 1.19 eV), and to another sort of outcome in 3. On bare oxides alone, it found a lower one in 4 of 7. "], "members": [{"member": "CH₃", "note": "F* + Si(CH₃)₄ → CH₃* + SiF(CH₃)₃.", "r²SCAN+rVV10": -1.1, "HSE06-D3(BJ)": -0.98, "rev-vdW-DF2": -0.89, "RPBE": 0.08, "ωB97M-V": -0.99}, {"member": "Cl", "note": "F* + SiCl(CH₃)₃ → Cl* + SiF(CH₃)₃. Once the gas had left, the ligand moved to another atom. Its own record lists a doubt.", "r²SCAN+rVV10": -1.27, "HSE06-D3(BJ)": -1.13, "rev-vdW-DF2": -1.05, "RPBE": 0.0, "ωB97M-V": -1.22}], "agreement": {"margin": 0.03, "all methods but RPBE": {"on_each_member's_sign": {"agree": 2, "disagree": 0}, "on_each_pair's_order": {"agree": 1, "disagree": 0}}, "all methods": {"on_each_member's_sign": {"agree": 0, "disagree": 1, "too_close_to_tell": 1}, "on_each_pair's_order": {"agree": 1, "disagree": 0}}, "HSE06-D3(BJ) against r²SCAN+rVV10": {"on_each_member's_sign": {"agree": 2, "disagree": 0}, "on_each_pair's_order": {"agree": 1, "disagree": 0}, "mean_difference": 0.13, "mean_absolute_difference_as_percent_of_the_mean_size": 11.0, "mean_absolute_difference_in_changes_between_members_as_percent_of_their_mean_size": 11.8}, "rev-vdW-DF2 against r²SCAN+rVV10": {"on_each_member's_sign": {"agree": 2, "disagree": 0}, "on_each_pair's_order": {"agree": 1, "disagree": 0}, "mean_difference": 0.215, "mean_absolute_difference_as_percent_of_the_mean_size": 18.1, "mean_absolute_difference_in_changes_between_members_as_percent_of_their_mean_size": 5.9}, "ωB97M-V against r²SCAN+rVV10": {"on_each_member's_sign": {"agree": 2, "disagree": 0}, "on_each_pair's_order": {"agree": 1, "disagree": 0}, "mean_difference": 0.08, "mean_absolute_difference_as_percent_of_the_mean_size": 6.8, "mean_absolute_difference_in_changes_between_members_as_percent_of_their_mean_size": 35.3}, "RPBE against r²SCAN+rVV10": {"on_each_member's_sign": {"agree": 0, "disagree": 1, "too_close_to_tell": 1}, "on_each_pair's_order": {"agree": 1, "disagree": 0}, "mean_difference": 1.23, "mean_absolute_difference_as_percent_of_the_mean_size": 103.4, "mean_absolute_difference_in_changes_between_members_as_percent_of_their_mean_size": 52.9}}}, {"quantity": "the reaction energy, in eV", "methods_and_checks": ["A model of a step in thermal atomic layer etching. Materials and reagents are varied systematically, so this pair needn't be a known or workable etch. A star marks what is bound to the surface. Each gas is the one written molecule, though some would condense or form dimers, as those of Al and Ga do strongly. Plane-wave PAW DFT on slabs in the DFT code, with no zero-point terms. A learned potential proposed the structures, r²SCAN+rVV10 converged them, and any other method is a single point on those. This sort missed our check against the temperatures at which chlorosilanes begin to exchange Cl for F on fluoride powders, which tests only an order. Over 14 cases, the path's highest point over the free reagent in r²SCAN+rVV10 put 16 of 22 like pairs (73%) in the measured order, where the mark was 75% and chance gives 50%. No other reagent or sort of surface was tested. Si(CH₃)₄, which doesn't react, lay above SiCl₄ on 5 of the 5 fluorides that have both values, where the mark was 5 of 6. No single step's measured barrier was found. RPBE has no dispersion term, so can put a state that dispersion binds, as it does a large adsorbed molecule, far too high. The methods' agreement is therefore also counted without it. A search with twice the effort and another seed led DFT to a highest saddle or a product over 0.1 eV lower in 8 of 28 repeated cases (by up to 1.19 eV), and to another sort of outcome in 3. On bare oxides alone, it found a lower one in 4 of 7. "], "members": [{"member": "CH₃", "note": "F* + Si(CH₃)₄ → CH₃* + SiF(CH₃)₃.", "r²SCAN+rVV10": -0.08, "HSE06-D3(BJ)": -0.05, "rev-vdW-DF2": -0.18, "RPBE": 0.01, "ωB97M-V": -0.12}, {"member": "Cl", "note": "F* + SiCl(CH₃)₃ → Cl* + SiF(CH₃)₃. Once the gas had left, the ligand moved to another atom. A first search with the ligand held on the reacting atom put it 0.2 eV higher in r²SCAN+rVV10. Its own record lists a doubt.", "r²SCAN+rVV10": -0.61, "HSE06-D3(BJ)": -0.61, "rev-vdW-DF2": -0.6, "RPBE": -0.47, "ωB97M-V": -0.64}], "agreement": {"margin": 0.03, "all methods but RPBE": {"on_each_member's_sign": {"agree": 2, "disagree": 0}, "on_each_pair's_order": {"agree": 1, "disagree": 0}}, "all methods": {"on_each_member's_sign": {"agree": 1, "disagree": 0, "too_close_to_tell": 1}, "on_each_pair's_order": {"agree": 1, "disagree": 0}}, "HSE06-D3(BJ) against r²SCAN+rVV10": {"on_each_member's_sign": {"agree": 2, "disagree": 0}, "on_each_pair's_order": {"agree": 1, "disagree": 0}, "mean_difference": 0.015, "mean_absolute_difference_as_percent_of_the_mean_size": 4.3, "mean_absolute_difference_in_changes_between_members_as_percent_of_their_mean_size": 5.7}, "rev-vdW-DF2 against r²SCAN+rVV10": {"on_each_member's_sign": {"agree": 2, "disagree": 0}, "on_each_pair's_order": {"agree": 1, "disagree": 0}, "mean_difference": -0.045, "mean_absolute_difference_as_percent_of_the_mean_size": 15.9, "mean_absolute_difference_in_changes_between_members_as_percent_of_their_mean_size": 20.8}, "ωB97M-V against r²SCAN+rVV10": {"on_each_member's_sign": {"agree": 2, "disagree": 0}, "on_each_pair's_order": {"agree": 1, "disagree": 0}, "mean_difference": -0.035, "mean_absolute_difference_as_percent_of_the_mean_size": 10.1, "mean_absolute_difference_in_changes_between_members_as_percent_of_their_mean_size": 1.9}, "RPBE against r²SCAN+rVV10": {"on_each_member's_sign": {"agree": 1, "disagree": 0, "too_close_to_tell": 1}, "on_each_pair's_order": {"agree": 1, "disagree": 0}, "mean_difference": 0.115, "mean_absolute_difference_as_percent_of_the_mean_size": 33.3, "mean_absolute_difference_in_changes_between_members_as_percent_of_their_mean_size": 9.4}}}]}